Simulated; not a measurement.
{"formula": "C12H20Cl2N2O2Pd", "space_group": "P2_1", "property": "electric field gradients and quadrupole couplings", "method": {"name": "r²SCAN+rVV10", "program": "dft", "known_error": "In our tests on 74 crystals, 83 quadrupole couplings of various elements lay typically 10% from the measured ones, and within 25% four times in five, though small ones can be far off."}, "notes": ["The gradients are for atoms at rest. Vzz is the tensor's principal value of largest size. A coupling is the size of eQVzz/h, for the isotope's tabulated quadrupole moment Q (Stone, IAEA, INDC(NDS)-0833, 2021). A site's number counts its element's sites in the structure's order.", "Our tests had no ²H, and no ¹⁴N in a molecule. Where water or a CH₃, NH₃ or NH₄ group turns, a measured coupling is an average, and can be far smaller.", "The remaining notes are on the crystal's structure and ground state.", "In a crystal of molecules, the gap in r²SCAN+rVV10 was typically 35 to 45% narrower than by G₀W₀ in our tests."], "caution": "Some of these results are doubtful; see the notes after them.", "values": {"sites": {"N1": {"Vzz_1e21_V_per_m2": 3.17, "asymmetry": 0.26, "isotope": "14N", "quadrupole_coupling_size_MHz": 1.57, "highest_NQR_line_MHz": 1.28}, "N2": {"Vzz_1e21_V_per_m2": 3.04, "asymmetry": 0.51, "isotope": "14N", "quadrupole_coupling_size_MHz": 1.5, "highest_NQR_line_MHz": 1.32}, "H1": {"Vzz_1e21_V_per_m2": 2.71, "asymmetry": 0.04, "isotope": "2H", "quadrupole_coupling_size_MHz": 0.188, "highest_NQR_line_MHz": 0.142}, "H2": {"Vzz_1e21_V_per_m2": 2.79, "asymmetry": 0.02, "isotope": "2H", "quadrupole_coupling_size_MHz": 0.192, "highest_NQR_line_MHz": 0.145}, "H3": {"Vzz_1e21_V_per_m2": 2.74, "asymmetry": 0.03, "isotope": "2H", "quadrupole_coupling_size_MHz": 0.189, "highest_NQR_line_MHz": 0.143}, "H4": {"Vzz_1e21_V_per_m2": 2.66, "asymmetry": 0.01, "isotope": "2H", "quadrupole_coupling_size_MHz": 0.184, "highest_NQR_line_MHz": 0.138}, "H5": {"Vzz_1e21_V_per_m2": 2.74, "asymmetry": 0.03, "isotope": "2H", "quadrupole_coupling_size_MHz": 0.19, "highest_NQR_line_MHz": 0.144}, "H6": {"Vzz_1e21_V_per_m2": 2.65, "asymmetry": 0.04, "isotope": "2H", "quadrupole_coupling_size_MHz": 0.183, "highest_NQR_line_MHz": 0.139}, "H7": {"Vzz_1e21_V_per_m2": 2.81, "asymmetry": 0.03, "isotope": "2H", "quadrupole_coupling_size_MHz": 0.194, "highest_NQR_line_MHz": 0.147}, "H8": {"Vzz_1e21_V_per_m2": 2.82, "asymmetry": 0.03, "isotope": "2H", "quadrupole_coupling_size_MHz": 0.195, "highest_NQR_line_MHz": 0.148}, "H9": {"Vzz_1e21_V_per_m2": 2.72, "asymmetry": 0.03, "isotope": "2H", "quadrupole_coupling_size_MHz": 0.188, "highest_NQR_line_MHz": 0.142}, "H10": {"Vzz_1e21_V_per_m2": 2.83, "asymmetry": 0.03, "isotope": "2H", "quadrupole_coupling_size_MHz": 0.196, "highest_NQR_line_MHz": 0.148}, "H11": {"Vzz_1e21_V_per_m2": 2.71, "asymmetry": 0.03, "isotope": "2H", "quadrupole_coupling_size_MHz": 0.188, "highest_NQR_line_MHz": 0.142}, "H12": {"Vzz_1e21_V_per_m2": 2.68, "asymmetry": 0.07, "isotope": "2H", "quadrupole_coupling_size_MHz": 0.185, "highest_NQR_line_MHz": 0.142}, "H13": {"Vzz_1e21_V_per_m2": 2.79, "asymmetry": 0.02, "isotope": "2H", "quadrupole_coupling_size_MHz": 0.193, "highest_NQR_line_MHz": 0.146}, "H14": {"Vzz_1e21_V_per_m2": 2.61, "asymmetry": 0.07, "isotope": "2H", "quadrupole_coupling_size_MHz": 0.181, "highest_NQR_line_MHz": 0.139}, "H15": {"Vzz_1e21_V_per_m2": 2.66, "asymmetry": 0.08, "isotope": "2H", "quadrupole_coupling_size_MHz": 0.184, "highest_NQR_line_MHz": 0.141}, "H16": {"Vzz_1e21_V_per_m2": 2.64, "asymmetry": 0.09, "isotope": "2H", "quadrupole_coupling_size_MHz": 0.183, "highest_NQR_line_MHz": 0.141}, "H17": {"Vzz_1e21_V_per_m2": 2.67, "asymmetry": 0.03, "isotope": "2H", "quadrupole_coupling_size_MHz": 0.184, "highest_NQR_line_MHz": 0.139}, "H18": {"Vzz_1e21_V_per_m2": 2.8, "asymmetry": 0.03, "isotope": "2H", "quadrupole_coupling_size_MHz": 0.194, "highest_NQR_line_MHz": 0.147}, "H19": {"Vzz_1e21_V_per_m2": 2.73, "asymmetry": 0.03, "isotope": "2H", "quadrupole_coupling_size_MHz": 0.189, "highest_NQR_line_MHz": 0.143}, "H20": {"Vzz_1e21_V_per_m2": 2.65, "asymmetry": 0.03, "isotope": "2H", "quadrupole_coupling_size_MHz": 0.183, "highest_NQR_line_MHz": 0.139}, "Pd": {"Vzz_1e21_V_per_m2": null}, "C1": {"Vzz_1e21_V_per_m2": -2.18, "asymmetry": 0.46}, "C2": {"Vzz_1e21_V_per_m2": 0.94, "asymmetry": 0.99}, "C3": {"Vzz_1e21_V_per_m2": 3.12, "asymmetry": 0.33}, "C4": {"Vzz_1e21_V_per_m2": 0.75, "asymmetry": 0.74}, "C5": {"Vzz_1e21_V_per_m2": 0.51, "asymmetry": 0.79}, "C6": {"Vzz_1e21_V_per_m2": -2.42, "asymmetry": 0.4}, "C7": {"Vzz_1e21_V_per_m2": 0.65, "asymmetry": 0.08}, "C8": {"Vzz_1e21_V_per_m2": 5.81, "asymmetry": 0.28}, "C9": {"Vzz_1e21_V_per_m2": 5.52, "asymmetry": 0.21}, "C10": {"Vzz_1e21_V_per_m2": 1.09, "asymmetry": 0.83}, "C11": {"Vzz_1e21_V_per_m2": 0.54, "asymmetry": 0.47}, "C12": {"Vzz_1e21_V_per_m2": 3.09, "asymmetry": 0.37}, "O1": {"Vzz_1e21_V_per_m2": 15.6, "asymmetry": 0.72, "isotope": "17O", "quadrupole_coupling_size_MHz": 9.65, "highest_NQR_line_MHz": 2.67}, "O2": {"Vzz_1e21_V_per_m2": 15.2, "asymmetry": 0.69, "isotope": "17O", "quadrupole_coupling_size_MHz": 9.41, "highest_NQR_line_MHz": 2.62}, "Cl1": {"Vzz_1e21_V_per_m2": 19.0, "asymmetry": 0.25, "Vzz_axis": "towards a neighbouring Pd", "isotope": "35Cl", "quadrupole_coupling_size_MHz": 37.6, "highest_NQR_line_MHz": 19.0}, "Cl2": {"Vzz_1e21_V_per_m2": 18.9, "asymmetry": 0.19, "Vzz_axis": "towards a neighbouring Pd", "isotope": "35Cl", "quadrupole_coupling_size_MHz": 37.3, "highest_NQR_line_MHz": 18.7}}}, "structure": {"cell": {"a": 6.201, "b": 12.662, "c": 9.881, "beta": 105.25}, "sites": [["N", "2a", 0.0354, -0.0016, 0.1156], ["N", "2a", 0.2955, 0.0325, 0.3605], ["H", "2a", 0.0112, 0.747, 0.0381], ["H", "2a", 0.0476, 0.2971, 0.2845], ["H", "2a", 0.0391, 0.1746, 0.477], ["H", "2a", 0.1449, 0.9357, 0.8836], ["H", "2a", 0.1591, 0.1774, 0.6615], ["H", "2a", 0.1823, 0.5257, 0.0823], ["H", "2a", 0.207, 0.4144, 0.2985], ["H", "2a", 0.1671, 0.29, 0.5598], ["H", "2a", 0.2161, 0.7441, 0.9439], ["H", "2a", 0.2551, 0.8255, 0.0925], ["H", "2a", 0.2792, 0.3016, 0.2128], ["H", "2a", 0.2488, 0.0112, 0.6741], ["H", "2a", 0.2415, 0.6859, 0.3535], ["H", "2a", 0.3252, 0.32, 0.9948], ["H", "2a", 0.3795, 0.9016, 0.613], ["H", "2a", 0.4516, 0.4465, 0.9845], ["H", "2a", 0.4095, 0.5297, 0.4779], ["H", "2a", 0.4137, 0.7876, 0.3159], ["H", "2a", 0.4151, 0.6628, 0.239], ["H", "2a", 0.4296, 0.211, 0.4471], ["Pd", "2a", 0.3301, 0.0766, 0.1718], ["C", "2a", 0.0301, 0.4598, 0.7811], ["C", "2a", 0.0159, 0.886, 0.9081], ["C", "2a", 0.1131, 0.4582, 1.0157], ["C", "2a", 0.1301, 0.7955, 1.0012], ["C", "2a", 0.1393, 0.3478, 0.2296], ["C", "2a", 0.1153, 0.9811, 0.3581], ["C", "2a", 0.179, 0.2042, 0.5603], ["C", "2a", 0.2961, 0.4021, 0.9623], ["C", "2a", 0.2932, 0.9767, 0.5842], ["C", "2a", 0.4048, 0.1712, 0.54], ["C", "2a", 0.4043, 0.7029, 0.335], ["C", "2a", 0.4161, 0.0527, 0.5075], ["O", "2a", 0.0817, 0.9506, 0.4784], ["O", "2a", 0.2093, 0.4004, 0.8074], ["Cl", "2a", 0.3307, 0.6552, 0.7333], ["Cl", "2a", 0.3363, 0.1207, 0.9471]], "relaxed_in": "r²SCAN+rVV10", "starting_structure": "a measured one from the Crystallography Open Database"}, "ground_state": {"method": "r²SCAN+rVV10", "program": "dft", "energy_above_hull_meV_per_atom": 197, "magnetic_order": "none"}, "notes_on_the_results": {"notes": ["In 10²¹ V/m², Vzz comes out as −11.4 (asymmetry 0.27) at Pd. That isn't given as a value, since it's what is left of large parts that cancel, on which our codes have disagreed.", "By Löwdin's projections, Cl1's p orbital along the axis of Vzz holds 1.63 electrons, and the two across it 1.95 each on average; Cl2's p orbital along the axis of Vzz holds 1.64 electrons, and the two across it 1.95 each on average. These counts move charge from anions to cations, so they compare only between sites with like neighbours, and to about 0.03 electron. In our tests such counts followed large changes of a gradient, but not always those of about 10%.", "Where the asymmetry is near 1, Vzz's sign and axis say little.", "The remaining notes are on the crystal's structure and ground state.", "Its volume ends 7% smaller than in the measured structure from which it began. The calculation leaves out thermal and zero-point expansion."]}, "run_times": {"this_property": ["r²SCAN+rVV10 single point with electric field gradients (78 atoms, 48 k-points): 22 s on 16 vCPUs (AMD EPYC).", "r²SCAN+rVV10 single point (78 atoms, 48 k-points): 65 s on 16 vCPUs (Intel Xeon).", "Together these used 23 vCPU-minutes."]}}